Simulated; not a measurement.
{"film": "amorphous In–Ga oxide (In:Ga = 1:2)", "defect": "two H in an oxygen vacancy", "method": "Plane-wave PAW DFT in VASP 6.6.1, with the potentials In_d, Ga_d_GW, Zn, O and H, at 450 eV, in a periodic amorphous cell of about 72 metal atoms, made self-consistent at the one k-point (¼, ¼, ¼). Each run begins with a rough one in PBEsol, which in a charged cell gives a BRMIX warning, as it starts from neutral atoms. Every run is a single point at a structure that r²SCAN relaxed in our DFT code, in a cell that a learned potential had quenched. A defect's structure is a minimum from a search about one site. It needn't be the lowest there, nor its charge the stable one. The cell has one defect for about 100 O, and a uniform background cancels any charge. Its O are matched to the perfect film's by the least movement, which also names any vacant site, and a distance from the defect is from the nearest of that site and its H. r²SCAN and LAK are meta-GGAs, and HSE06 is a screened hybrid. A quadrupole coupling, as NMR sees it, is C_Q = eQV_zz/h, where V_zz is the largest principal value in size of the electric field gradient at the nucleus, with the atoms at rest and no spin. η is that tensor's asymmetry, from 0 to 1, and near 1 the sign of C_Q means little. Q is 2.85783 for ²H, −25.58 for ¹⁷O, 772 for ¹¹⁵In, 107 for ⁷¹Ga and 122 for ⁶⁷Zn, in mb (Pyykkö, Mol. Phys. 116, 1328, 2018), the last good to 8%. The cores are frozen, so their polarisation is left out. The atoms described are any H, any hydroxyl's O, the nearest metal to any H on metal and, where electrons are trapped, the nearby metal or pair of metals whose spheres gain most s electrons in r²SCAN. Beside an H, those must also match the metals that hold the electrons in our DFT code. If that leaves no O or no metal, the most changed one is added, which is that within 4 Å whose 1s level the defect moves most, up or down. In, Ga and Zn count as bonded to O within 2.65, 2.35 and 2.5 Å, and to H within 2.45, 2.2 and 2.25, and H to O within 1.3.", "film's_making": "The film is modelled by 8 cubic, periodic and stoichiometric cells of 180 atoms, with no surface and no hydrogen of their own. A learned potential cooled each from a melt, at 10 K/ps from 1,900 to 700 K, at no pressure. r²SCAN relaxed the cells to zero pressure, though a cube keeps a shear stress of about 1 GPa, and aged them: it put a vacancy (neutral, and +2) or a proton at each O, or a hydride beside each metal atom, relaxed, undid that and relaxed again, and kept any form that was over 0.04 eV lower with no O–O or metal–metal bond. A wider search can still find lower ones. A sputtered or ALD film isn't made so, and its structure may differ.", "known_errors": "Against PySCF's r²SCAN with all electrons in 11 small molecules, the gradients at In, Ga and Zn were on average 10 to 12% too small with the usual potentials, and 2 to 4% with semicore ones, which free the next s and p shells. With either they were about 4% too small at O, and 3% too large at H. In four cells of amorphous InGaZnO₄, semicore potentials raised In's by 10%, Ga's by 9% and Zn's by 4%. No value here is corrected for that. In five defects' cells with the usual potentials, a cutoff of 600 eV or four k-points moved an element's in r²SCAN by under 1% on average. No larger cell was tried, and no second code has repeated a film.", "lab_check": "Against seven measured couplings of Zn, Ga and O in crystalline oxides and hydroxides, r²SCAN's median miss was 20%, which misses our bar of 15%, LAK's 20% and HSE06's 18%. r²SCAN's were 20 to 26% too small at three Ga, 43% at the one Zn, and up to 17% too large at three O. With semicore potentials, which we tried afterwards, its median miss was 18%. We found none at In or H, or in a film.", "series": "Quadrupole couplings: pairs of H in oxygen vacancies in amorphous In–Ga oxide (In:Ga = 1:2)", "cell": {"name": "cell 7, site 105", "atoms_with_no_defect": "In24 Ga48 O108", "side_Å": 13.11, "film's_density_g/cm³": 5.82}, "charge": "0", "hydrogen_is": "two H on metals", "metals_about_the_vacant_site_in_the_perfect_film": "Ga3", "atoms_within_4_Å_of_the_defect_or_described_below,_by_their_numbers_in_this_cell,_xyz_in_Å": "the vacant site: -0.38 -0.16 -0.08; H 179: 0.00 0.00 0.00; H 180: -1.77 -0.70 -1.28; Ga 68: 1.11 0.93 -0.58; Ga 57: -1.53 -2.06 -0.51; Ga 67: -2.47 0.65 0.67; O 86: -2.45 -1.18 0.98; O 160: -0.65 -2.69 -2.32; Ga 29: -0.27 -1.14 -3.33; O 84: -1.56 -0.04 -3.80; O 87: 2.60 -0.30 -0.16; O 144: 0.88 2.25 1.03; O 151: -1.80 2.02 -0.44; Ga 56: 1.71 -1.96 0.71; O 135: 1.08 -0.19 -2.49; O 165: -0.05 -2.87 0.53; O 78: -1.48 1.05 2.20; O 142: 1.27 -1.02 2.33; Ga 42: -0.36 -0.26 2.87; O 75: -2.81 -3.48 -0.96; Ga 49: -0.58 3.14 0.38; Ga 46: -3.15 0.73 -3.87; O 147: 1.58 2.35 -1.64; O 97: -4.19 1.25 0.32; O 124: 2.20 -2.73 -1.05; Ga 40: -1.96 -4.11 -2.68; O 145: -5.42 -1.86 -1.53; O 129: -1.07 -1.85 3.42; In 20: 2.98 -1.22 -2.29; O 107: -3.49 -3.25 -3.80; O 74: -4.01 2.17 -2.92; O 88: -4.56 -0.42 -4.12", "nuclei": [{"nucleus": "²H of atom 179", "is": "an H on metal", "neighbours_(and_how_many_O_each_metal_has)": "Ga at 1.56 Å (4 O); nearest O at 2.62 and 2.63 Å; H at 2.29 Å", "C_Q_MHz": {"r²SCAN": 0.078, "LAK": 0.081, "HSE06": 0.078}, "η": {"r²SCAN": 0.08, "LAK": 0.09, "HSE06": 0.09}}, {"nucleus": "²H of atom 180", "is": "an H on metal", "neighbours_(and_how_many_O_each_metal_has)": "Ga at 1.59 Å (4 O); nearest O at 2.41 and 2.52 Å; H at 2.29 Å", "C_Q_MHz": {"r²SCAN": 0.062, "LAK": 0.065, "HSE06": 0.063}, "η": {"r²SCAN": 0.26, "LAK": 0.27, "HSE06": 0.25}}, {"nucleus": "¹⁷O of atom 160", "is": "the most changed O within 4 Å", "neighbours_(and_how_many_O_each_metal_has)": "Ga at 1.88 Å (4 O), Ga at 1.96 Å (6 O), Ga at 2.12 Å (4 O), In at 2.24 Å (6 O)", "from_the_defect_Å": 2.52, "in_the_perfect_film": "Ga at 1.89 Å (4 O), Ga at 1.93 Å (4 O), Ga at 2.09 Å (6 O), In at 2.45 Å (6 O)", "moved_from_there_Å": 0.4, "in_the_perfect_film_in_r²SCAN": {"C_Q_MHz": 3.3, "η": 0.74}, "C_Q_MHz": {"r²SCAN": -2.37, "LAK": -2.21, "HSE06": -2.51}, "η": {"r²SCAN": 0.94, "LAK": 0.99, "HSE06": 0.89}}, {"nucleus": "⁷¹Ga of atom 68", "is": "the nearest metal to an H on metal", "neighbours": "O at 1.83, 1.98, 2.10 and 2.21 Å; H at 1.56 Å; nearest metal Ga at 2.95 Å", "from_the_defect_Å": 1.56, "in_the_perfect_film": "O at 1.85, 1.86, 1.98, 2.08 and 2.10 Å; nearest metal Ga at 2.96 Å", "moved_from_there_Å": 0.09, "in_the_perfect_film_in_r²SCAN": {"C_Q_MHz": -28.2, "η": 0.18}, "C_Q_MHz": {"r²SCAN": -42.5, "LAK": -42.8, "HSE06": -44.0}, "η": {"r²SCAN": 0.24, "LAK": 0.24, "HSE06": 0.24}}, {"nucleus": "⁷¹Ga of atom 57", "is": "the nearest metal to an H on metal", "neighbours": "O at 1.95, 1.97, 1.98 and 2.12 Å; H at 1.59 Å; nearest metal Ga at 3.02 Å", "from_the_defect_Å": 1.59, "in_the_perfect_film": "O at 1.85, 1.87, 1.88 and 1.89 Å; nearest metal Ga at 2.90 Å", "moved_from_there_Å": 0.57, "in_the_perfect_film_in_r²SCAN": {"C_Q_MHz": -15.8, "η": 0.63}, "C_Q_MHz": {"r²SCAN": -23.4, "LAK": -23.6, "HSE06": -24.2}, "η": {"r²SCAN": 0.66, "LAK": 0.64, "HSE06": 0.63}}], "other_atoms_within_4_Å": {"columns": "the atom (and its neighbours), its distance from the defect in Å, C_Q in MHz in the perfect film in r²SCAN, the same here in r²SCAN, LAK and HSE06, and η here in r²SCAN", "rows": ["Ga 67 (4 O, was 5 O) 2.37 15.6 30.1 30.3 30.8 0.39", "O 86 (Ga3) 2.41 6.16 5.88 5.55 6.03 0.42", "Ga 29 (4 O) 2.57 -21.6 -17.5 -17.5 -18.2 0.66", "O 84 (Ga2) 2.62 -6.94 -7.43 -6.93 -7.70 0.08", "O 87 (InGa3) 2.62 3.76 3.16 3.07 3.19 0.52", "O 144 (InGa2) 2.63 4.03 3.93 3.69 4.09 0.61", "O 151 (InGa2) 2.63 4.17 4.14 3.87 4.30 0.36", "Ga 56 (5 O) 2.70 -10.7 -12.2 -12.3 -12.5 0.92", "O 135 (In2Ga2) 2.72 -1.53 -1.54 -1.42 -1.64 0.65", "O 165 (In2Ga2) 2.80 3.93 4.28 4.15 4.37 0.50", "O 78 (InGa2) 2.80 5.20 5.31 4.97 5.51 0.38", "O 142 (Ga3) 2.84 6.42 6.38 6.05 6.53 0.26", "Ga 42 (4 O) 2.90 23.2 20.6 20.6 21.2 0.89", "O 75 (InGa3, was InGa2) 2.99 4.78 3.44 3.28 3.56 0.21", "Ga 49 (4 O) 3.22 -15.1 -13.8 -13.8 -14.4 0.91", "Ga 46 (4 O) 3.26 19.2 22.1 22.0 23.0 0.92", "O 147 (InGa2) 3.27 -5.13 -5.03 -4.80 -5.19 0.66", "O 97 (In2Ga) 3.50 4.22 3.67 3.43 3.75 0.45", "O 124 (In3Ga) 3.66 -1.91 1.65 1.52 1.71 0.79", "Ga 40 (6 O) 3.69 14.8 -6.3 -6.3 -6.6 0.31", "O 145 (InGa2) 3.85 4.61 5.24 4.96 5.37 0.11", "O 129 (In2Ga) 3.94 3.59 4.39 4.13 4.58 0.61", "In 20 (6 O) 3.95 148 156 155 164 0.28", "O 107 (In3Ga) 3.99 3.70 4.48 4.20 4.66 0.28", "O 74 (InGa2) 3.99 4.44 5.08 4.75 5.29 0.72", "O 88 (InGa2) 3.99 5.94 5.82 5.40 6.04 0.34"]}, "run_times": ["r²SCAN ground state, with core levels and field gradients, in VASP, 2 runs (180 to 181 atoms): 566 to 705 s each on 16 vCPUs (AMD EPYC, Intel Xeon).", "LAK ground state, with core levels and field gradients, in VASP (181 atoms): 830 s on 16 vCPUs (Intel Xeon).", "HSE06 ground state, with core levels and field gradients, in VASP (181 atoms): 3,566 s on 16 vCPUs (AMD EPYC)."]}